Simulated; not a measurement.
{"material": "amorphous Er₂Zr₂O₇ on GaN", "family": "amorphous insulators on GaN and silicon carbide", "design": {"channel": "GaN", "host": "Er", "guest": "Zr", "share": 0.5, "nitrogen": 0}, "what": "one periodic stack of amorphous Er₂Zr₂O₇ and GaN(0001), with two interfaces", "formula": "Er18Ga120Zr18H18N120O72", "method": "Quenched from the melt with the learned potential PET-MAD, and partly relaxed in r²SCAN (our DFT code) with the channel's inner planes held. The barriers use this stack's line-up, HSE06 edges for the channel, and dielectric-dependent PBE0 edges for the vibrating glass. The channel is two mirrored halves, whose backs are capped with hydrogen and face each other across a gap.", "check_against_measurements": {"summary": "Barriers for holes were compared with 18 photoemission values from three groups, mostly of simple oxides on GaN. A change of insulator within one group's values was 0.63 eV off, against 1.03 eV for predicting no change, but among the metal oxides alone it was hardly better than predicting no change. Barriers for electrons failed the same check (1.6 eV off, no better than no change), and oxynitrides, the interface's own dipole and the other properties are unchecked.", "properties": {"barrier for holes": {"bar": "missed, with an error in a change of 0.63 eV, where 0.5 was allowed and predicting no change gives 1.03", "least_change_taken_as_resolved": "0.65 eV"}}, "failed": {"barrier for electrons": "an error in a change of 1.63 eV, against a bar of 0.50 and 1.60 for predicting no change"}}, "known_limit": "Against 12 measured cases on GaN and SiC, ten of this method's conduction edges were within about 0.8 eV, as often high as low. MgO's was about 3 eV too low, and that of an oxide of Al and Ti 1.5 eV too high. So a change in the barrier for electrons between insulators was no better than predicting none. Where our DFT code holds a lanthanide's 4f shell in the core, it uses pslibrary's PAW files with an added f projector. That projector was set by agreement with VASP, so a repeat in VASP isn't wholly independent.", "caveats": ["The learned potential treated Er as Y. DFT has Er with its 4f shell in the core, so the edges leave out any 4f levels.", "By our own rule, a cell is partly crystallised if its cations' strongest Bragg peak is over half a perfect crystal's. Glassy ones have 0.15 to 0.4 of it, and some lie between.", "The hybrid's gaps of these glasses can miss those of real films by about 2 eV either way. Silica's is 9.9 eV against a measured 8.9 (Afanas'ev and Stesmans, 2000), and MgO's barriers on GaN are 2.3 eV for holes and 0.1 for electrons, against a measured 1.2 and 2.8 (Supardan and colleagues, 2019)."], "caution": "Some of these results are doubtful; see the notes after them.", "against_photoemission": "This very pair wasn't compared. In the check's ZrO₂ on GaN, the insulator's conduction edge over the channel's valence edge is 0.32 eV below one group's measured value, and the barrier for holes is 0.75 eV above one group's measured value. This design may miss by another amount.", "quench_ps": 13.8, "partly_crystallised": false, "strongest_bragg_peak_of_the_cations": 0.382, "barriers_ev": {"electrons": 1.152, "holes": 1.535}, "r2scan_gap_at_one_k_point_ev": 2.336, "largest_force_left_ev_angstrom": 0.09, "structure_from_learned_potential": {"lattice_angstrom": [[9.567, 5.524, 0.0], [-9.567, 5.524, 0.0], [0.0, 0.0, 45.059]], "sites_fractional": [["Ga", 0.0059, 0.5061, 0.6243], ["Ga", 0.1704, 0.8387, 0.6215], ["Ga", 0.9996, 0.0039, 0.6224], ["Ga", 0.1747, 0.3444, 0.6228], ["Ga", 0.3372, 0.6691, 0.6203], ["Ga", 0.3308, 0.17, 0.6251], ["Ga", 0.5033, 0.5021, 0.6229], ["Ga", 0.668, 0.8313, 0.6228], ["Ga", 0.5029, 0.999, 0.6226], ["Ga", 0.6685, 0.3342, 0.6247], ["Ga", 0.8353, 0.6669, 0.6227], ["Ga", 0.8341, 0.1668, 0.6203], ["N", 0.1683, 0.6698, 0.6082], ["N", 0.3377, 0.0057, 0.6093], ["N", 0.1676, 0.1721, 0.6089], ["N", 0.3399, 0.5043, 0.6071], ["N", 0.5035, 0.8354, 0.6077], ["N", 0.5013, 0.3335, 0.6098], ["N", 0.6695, 0.667, 0.6083], ["N", 0.8328, 0.9994, 0.6076], ["N", 0.6666, 0.1688, 0.6084], ["N", 0.8363, 0.4992, 0.6095], ["N", 0.0018, 0.8364, 0.6086], ["N", 0.0034, 0.3382, 0.6094], ["Ga", 0.1663, 0.6666, 0.5649], ["Ga", 0.3344, 0.0015, 0.5656], ["Ga", 0.1672, 0.1675, 0.5656], ["Ga", 0.3344, 0.5002, 0.5645], ["Ga", 0.501, 0.834, 0.5648], ["Ga", 0.5001, 0.333, 0.566], ["Ga", 0.6668, 0.6666, 0.5652], ["Ga", 0.8332, 0.9993, 0.5647], ["Ga", 0.6661, 0.1673, 0.5651], ["Ga", 0.8336, 0.4993, 0.5658], ["Ga", 0.9999, 0.8336, 0.5652], ["Ga", 0.001, 0.3346, 0.5654], ["N", 0.0, 0.5, 0.5508], ["N", 0.1667, 0.8333, 0.5508], ["N", 0.0, 0.0, 0.5508], ["N", 0.1667, 0.3333, 0.5508], ["N", 0.3333, 0.6667, 0.5508], ["N", 0.3333, 0.1667, 0.5508], ["N", 0.5, 0.5, 0.5508], ["N", 0.6667, 0.8333, 0.5508], ["N", 0.5, 0.0, 0.5508], ["N", 0.6667, 0.3333, 0.5508], ["N", 0.8333, 0.6667, 0.5508], ["N", 0.8333, 0.1667, 0.5508], ["Ga", 0.0, 0.5, 0.5074], ["Ga", 0.1667, 0.8333, 0.5074], ["Ga", 0.0, 0.0, 0.5074], ["Ga", 0.1667, 0.3333, 0.5074], ["Ga", 0.3333, 0.6667, 0.5074], ["Ga", 0.3333, 0.1667, 0.5074], ["Ga", 0.5, 0.5, 0.5074], ["Ga", 0.6667, 0.8333, 0.5074], ["Ga", 0.5, 0.0, 0.5074], ["Ga", 0.6667, 0.3333, 0.5074], ["Ga", 0.8333, 0.6667, 0.5074], ["Ga", 0.8333, 0.1667, 0.5074], ["N", 0.1667, 0.6667, 0.4932], ["N", 0.3333, 1.0, 0.4932], ["N", 0.1667, 0.1667, 0.4932], ["N", 0.3333, 0.5, 0.4932], ["N", 0.5, 0.8333, 0.4932], ["N", 0.5, 0.3333, 0.4932], ["N", 0.6667, 0.6667, 0.4932], ["N", 0.8333, 1.0, 0.4932], ["N", 0.6667, 0.1667, 0.4932], ["N", 0.8333, 0.5, 0.4932], ["N", 0.0, 0.8333, 0.4932], ["N", 1.0, 0.3333, 0.4932], ["Ga", 0.1667, 0.6667, 0.4498], ["Ga", 0.3333, 1.0, 0.4498], ["Ga", 0.1667, 0.1667, 0.4498], ["Ga", 0.3333, 0.5, 0.4498], ["Ga", 0.5, 0.8333, 0.4498], ["Ga", 0.5, 0.3333, 0.4498], ["Ga", 0.6667, 0.6667, 0.4498], ["Ga", 0.8333, 1.0, 0.4498], ["Ga", 0.6667, 0.1667, 0.4498], ["Ga", 0.8333, 0.5, 0.4498], ["Ga", 0.0, 0.8333, 0.4498], ["Ga", 1.0, 0.3333, 0.4498], ["N", 0.0, 0.5, 0.4356], ["N", 0.1667, 0.8333, 0.4356], ["N", 0.0, 0.0, 0.4356], ["N", 0.1667, 0.3333, 0.4356], ["N", 0.3333, 0.6667, 0.4356], ["N", 0.3333, 0.1667, 0.4356], ["N", 0.5, 0.5, 0.4356], ["N", 0.6667, 0.8333, 0.4356], ["N", 0.5, 0.0, 0.4356], ["N", 0.6667, 0.3333, 0.4356], ["N", 0.8333, 0.6667, 0.4356], ["N", 0.8333, 0.1667, 0.4356], ["Ga", 0.0, 0.5, 0.3921], ["Ga", 0.1667, 0.8333, 0.3921], ["Ga", 0.0, 0.0, 0.3921], ["Ga", 0.1667, 0.3333, 0.3921], ["Ga", 0.3333, 0.6667, 0.3921], ["Ga", 0.3333, 0.1667, 0.3921], ["Ga", 0.5, 0.5, 0.3921], ["Ga", 0.6667, 0.8333, 0.3921], ["Ga", 0.5, 0.0, 0.3921], ["Ga", 0.6667, 0.3333, 0.3921], ["Ga", 0.8333, 0.6667, 0.3921], ["Ga", 0.8333, 0.1667, 0.3921], ["N", 0.1667, 0.6667, 0.3779], ["N", 0.3333, 1.0, 0.3779], ["N", 0.1667, 0.1667, 0.3779], ["N", 0.3333, 0.5, 0.3779], ["N", 0.5, 0.8333, 0.3779], ["N", 0.5, 0.3333, 0.3779], ["N", 0.6667, 0.6667, 0.3779], ["N", 0.8333, 1.0, 0.3779], ["N", 0.6667, 0.1667, 0.3779], ["N", 0.8333, 0.5, 0.3779], ["N", 0.0, 0.8333, 0.3779], ["N", 1.0, 0.3333, 0.3779], ["H", 0.3333, 1.0, 0.3553], ["H", 0.1667, 0.1667, 0.3553], ["H", 0.3333, 0.5, 0.3553], ["H", 0.5, 0.8333, 0.3553], ["H", 0.6667, 0.6667, 0.3553], ["H", 0.6667, 0.1667, 0.3553], ["H", 0.8333, 0.5, 0.3553], ["H", 0.0, 0.8333, 0.3553], ["H", 1.0, 0.3333, 0.3553], ["Ga", 0.9945, 0.4931, 0.0012], ["Ga", 0.1689, 0.8364, 0.9995], ["Ga", 0.0026, 0.9994, 0.9988], ["Ga", 0.1563, 0.3256, 0.0005], ["Ga", 0.3302, 0.6642, 0.0006], ["Ga", 0.3432, 0.1724, 0.0], ["Ga", 0.5059, 0.5034, 0.9987], ["Ga", 0.662, 0.8308, 0.0005], ["Ga", 0.5011, 0.006, 0.0], ["Ga", 0.6714, 0.343, 0.9995], ["Ga", 0.8369, 0.6731, 0.0019], ["Ga", 0.8308, 0.1599, 0.0009], ["N", 0.1636, 0.6644, 0.0136], ["N", 0.3351, 0.0019, 0.0145], ["N", 0.1702, 0.1661, 0.0134], ["N", 0.3315, 0.4959, 0.0125], ["N", 0.4964, 0.8349, 0.0139], ["N", 0.5047, 0.3393, 0.0146], ["N", 0.6655, 0.6682, 0.0149], ["N", 0.8328, 0.9944, 0.0143], ["N", 0.6681, 0.1719, 0.0133], ["N", 0.8351, 0.5045, 0.015], ["N", 0.0047, 0.8371, 0.0148], ["N", 0.9945, 0.3281, 0.0157], ["Ga", 0.1661, 0.6667, 0.0573], ["Ga", 0.3335, 0.0001, 0.0576], ["Ga", 0.1672, 0.1662, 0.0571], ["Ga", 0.3335, 0.4991, 0.0569], ["Ga", 0.4997, 0.8338, 0.0575], ["Ga", 0.5008, 0.3344, 0.0576], ["Ga", 0.6661, 0.6666, 0.0578], ["Ga", 0.8337, 0.999, 0.0575], ["Ga", 0.667, 0.1678, 0.0572], ["Ga", 0.8334, 0.5003, 0.0579], ["Ga", 0.0011, 0.8343, 0.0577], ["Ga", 0.9994, 0.3327, 0.0583], ["N", 0.0, 0.5, 0.0718], ["N", 0.1667, 0.8333, 0.0718], ["N", 0.0, 0.0, 0.0718], ["N", 0.1667, 0.3333, 0.0718], ["N", 0.3333, 0.6667, 0.0718], ["N", 0.3333, 0.1667, 0.0718], ["N", 0.5, 0.5, 0.0718], ["N", 0.6667, 0.8333, 0.0718], ["N", 0.5, 0.0, 0.0718], ["N", 0.6667, 0.3333, 0.0718], ["N", 0.8333, 0.6667, 0.0718], ["N", 0.8333, 0.1667, 0.0718], ["Ga", 0.0, 0.5, 0.1153], ["Ga", 0.1667, 0.8333, 0.1153], ["Ga", 0.0, 0.0, 0.1153], ["Ga", 0.1667, 0.3333, 0.1153], ["Ga", 0.3333, 0.6667, 0.1153], ["Ga", 0.3333, 0.1667, 0.1153], ["Ga", 0.5, 0.5, 0.1153], ["Ga", 0.6667, 0.8333, 0.1153], ["Ga", 0.5, 0.0, 0.1153], ["Ga", 0.6667, 0.3333, 0.1153], ["Ga", 0.8333, 0.6667, 0.1153], ["Ga", 0.8333, 0.1667, 0.1153], ["N", 0.1667, 0.6667, 0.1295], ["N", 0.3333, 1.0, 0.1295], ["N", 0.1667, 0.1667, 0.1295], ["N", 0.3333, 0.5, 0.1295], ["N", 0.5, 0.8333, 0.1295], ["N", 0.5, 0.3333, 0.1295], ["N", 0.6667, 0.6667, 0.1295], ["N", 0.8333, 1.0, 0.1295], ["N", 0.6667, 0.1667, 0.1295], ["N", 0.8333, 0.5, 0.1295], ["N", 0.0, 0.8333, 0.1295], ["N", 1.0, 0.3333, 0.1295], ["Ga", 0.1667, 0.6667, 0.1729], ["Ga", 0.3333, 1.0, 0.1729], ["Ga", 0.1667, 0.1667, 0.1729], ["Ga", 0.3333, 0.5, 0.1729], ["Ga", 0.5, 0.8333, 0.1729], ["Ga", 0.5, 0.3333, 0.1729], ["Ga", 0.6667, 0.6667, 0.1729], ["Ga", 0.8333, 1.0, 0.1729], ["Ga", 0.6667, 0.1667, 0.1729], ["Ga", 0.8333, 0.5, 0.1729], ["Ga", 0.0, 0.8333, 0.1729], ["Ga", 1.0, 0.3333, 0.1729], ["N", 0.0, 0.5, 0.1871], ["N", 0.1667, 0.8333, 0.1871], ["N", 0.0, 0.0, 0.1871], ["N", 0.1667, 0.3333, 0.1871], ["N", 0.3333, 0.6667, 0.1871], ["N", 0.3333, 0.1667, 0.1871], ["N", 0.5, 0.5, 0.1871], ["N", 0.6667, 0.8333, 0.1871], ["N", 0.5, 0.0, 0.1871], ["N", 0.6667, 0.3333, 0.1871], ["N", 0.8333, 0.6667, 0.1871], ["N", 0.8333, 0.1667, 0.1871], ["Ga", 0.0, 0.5, 0.2306], ["Ga", 0.1667, 0.8333, 0.2306], ["Ga", 0.0, 0.0, 0.2306], ["Ga", 0.1667, 0.3333, 0.2306], ["Ga", 0.3333, 0.6667, 0.2306], ["Ga", 0.3333, 0.1667, 0.2306], ["Ga", 0.5, 0.5, 0.2306], ["Ga", 0.6667, 0.8333, 0.2306], ["Ga", 0.5, 0.0, 0.2306], ["Ga", 0.6667, 0.3333, 0.2306], ["Ga", 0.8333, 0.6667, 0.2306], ["Ga", 0.8333, 0.1667, 0.2306], ["N", 0.1667, 0.6667, 0.2448], ["N", 0.3333, 1.0, 0.2448], ["N", 0.1667, 0.1667, 0.2448], ["N", 0.3333, 0.5, 0.2448], ["N", 0.5, 0.8333, 0.2448], ["N", 0.5, 0.3333, 0.2448], ["N", 0.6667, 0.6667, 0.2448], ["N", 0.8333, 1.0, 0.2448], ["N", 0.6667, 0.1667, 0.2448], ["N", 0.8333, 0.5, 0.2448], ["N", 0.0, 0.8333, 0.2448], ["N", 1.0, 0.3333, 0.2448], ["H", 0.3333, 1.0, 0.2674], ["H", 0.1667, 0.1667, 0.2674], ["H", 0.3333, 0.5, 0.2674], ["H", 0.5, 0.8333, 0.2674], ["H", 0.6667, 0.6667, 0.2674], ["H", 0.6667, 0.1667, 0.2674], ["H", 0.8333, 0.5, 0.2674], ["H", 0.0, 0.8333, 0.2674], ["H", 1.0, 0.3333, 0.2674], ["O", 0.9014, 0.5828, 0.9101], ["Zr", 0.6831, 0.9946, 0.6856], ["O", 0.0113, 0.9985, 0.9577], ["O", 0.0772, 0.0457, 0.8311], ["O", 0.2067, 0.3801, 0.6632], ["O", 0.9073, 0.1322, 0.9027], ["O", 0.1218, 0.313, 0.9599], ["Zr", 0.9522, 0.7262, 0.8796], ["Er", 0.6552, 0.2506, 0.7546], ["O", 0.9403, 0.5394, 0.7992], ["Zr", 0.4719, 0.115, 0.8171], ["Zr", 0.9641, 0.3575, 0.8084], ["Er", 0.3244, 0.9056, 0.8728], ["O", 0.2497, 0.3672, 0.8508], ["O", 0.5348, 0.7312, 0.7761], ["O", 0.5708, 0.3799, 0.9033], ["O", 0.2877, 0.9257, 0.8254], ["O", 0.0872, 0.7384, 0.719], ["O", 0.5258, 0.3069, 0.7247], ["O", 0.5098, 0.5119, 0.6643], ["O", 0.6071, 0.3119, 0.7997], ["Er", 0.1351, 0.1945, 0.69], ["O", 0.4056, 0.7204, 0.8474], ["Zr", 0.6932, 0.75, 0.7486], ["O", 0.353, 0.98, 0.7281], ["O", 0.2654, 0.2556, 0.9104], ["O", 0.0488, 0.2338, 0.7949], ["Zr", 0.4795, 0.8448, 0.9369], ["Er", 0.9923, 0.8393, 0.6884], ["O", 0.6857, 0.9181, 0.7297], ["Er", 0.8666, 0.3309, 0.6922], ["O", 0.7695, 0.732, 0.901], ["O", 0.8163, 0.4437, 0.726], ["O", 0.8326, 0.1324, 0.9606], ["O", 0.6786, 0.3762, 0.9584], ["O", 0.3311, 0.6826, 0.7163], ["O", 0.9764, 0.464, 0.9605], ["Er", 0.8244, 0.9441, 0.9323], ["Zr", 0.3963, 0.6194, 0.8077], ["Er", 0.422, 0.3891, 0.7511], ["Er", 0.5962, 0.7353, 0.8702], ["O", 0.7634, 0.9463, 0.8487], ["O", 0.9979, 0.0083, 0.6631], ["O", 0.4218, 0.5413, 0.8934], ["O", 0.9628, 0.2138, 0.7131], ["O", 0.6194, 0.9108, 0.9024], ["O", 0.1203, 0.46, 0.9118], ["O", 0.0903, 0.8156, 0.7794], ["Zr", 0.3737, 0.5397, 0.6901], ["O", 0.5422, 0.5861, 0.7225], ["O", 0.1601, 0.5233, 0.8205], ["Er", 0.9225, 0.6293, 0.7527], ["O", 0.7131, 0.5969, 0.7729], ["O", 0.8283, 0.7234, 0.7222], ["O", 0.3161, 0.1672, 0.6661], ["Er", 0.2039, 0.041, 0.933], ["O", 0.7323, 0.2234, 0.9099], ["Er", 0.702, 0.525, 0.8156], ["Zr", 0.2075, 0.9834, 0.753], ["O", 0.1152, 0.8835, 0.8963], ["O", 0.6641, 0.8343, 0.6635], ["O", 0.5212, 0.516, 0.957], ["O", 0.3311, 0.6643, 0.661], ["Zr", 0.2229, 0.2385, 0.8155], ["O", 0.3854, 0.2275, 0.8411], ["O", 0.3156, 0.7564, 0.906], ["Zr", 0.9482, 0.2929, 0.9335], ["O", 0.5617, 0.5972, 0.8321], ["O", 0.3848, 0.1789, 0.9601], ["O", 0.3027, 0.7289, 0.7861], ["O", 0.3275, 0.6604, 0.9586], ["O", 0.6345, 0.828, 0.9593], ["Zr", 0.1496, 0.7184, 0.8117], ["O", 0.5149, 0.0457, 0.7796], ["O", 0.6705, 0.3327, 0.6665], ["O", 0.8286, 0.6877, 0.9618], ["Er", 0.4494, 0.8553, 0.7508], ["O", 0.8668, 0.7319, 0.8384], ["Zr", 0.1906, 0.6947, 0.6872], ["O", 0.1071, 0.6889, 0.8583], ["Er", 0.9087, 0.1177, 0.7548], ["O", 0.515, 0.0182, 0.9576], ["O", 0.8378, 0.661, 0.6633], ["Er", 0.2223, 0.5452, 0.8696], ["O", 0.6628, 0.1427, 0.7135], ["Er", 0.677, 0.5146, 0.6939], ["Zr", 0.7472, 0.1115, 0.8739], ["O", 0.3431, 0.4284, 0.7922], ["O", 0.3948, 0.0744, 0.9051], ["Er", 0.1129, 0.651, 0.9342], ["O", 0.8469, 0.9111, 0.7783], ["O", 0.869, 0.2694, 0.8457], ["O", 0.0281, 0.521, 0.6672], ["O", 0.0914, 0.024, 0.7262], ["Er", 0.3122, 0.4554, 0.9371], ["Zr", 0.7061, 0.554, 0.933], ["Zr", 0.5553, 0.2101, 0.9296], ["O", 0.2794, 0.3743, 0.7187], ["Er", 0.4713, 0.1399, 0.6903], ["O", 0.1738, 0.8377, 0.6631], ["Zr", 0.3926, 0.3444, 0.8782], ["Zr", 0.8888, 0.915, 0.8217], ["O", 0.8212, 0.1562, 0.6611], ["O", 0.5168, 0.9936, 0.6644], ["O", 0.2958, 0.1595, 0.7786], ["O", 0.1796, 0.844, 0.9588], ["O", 0.5558, 0.0712, 0.8527], ["O", 0.8403, 0.2546, 0.7737]]}, "structure_after_r2scan": {"lattice_angstrom": [[9.567, 5.524, 0.0], [-9.567, 5.524, 0.0], [0.0, 0.0, 45.059]], "sites_fractional": [["Ga", 0.0041, 0.5035, 0.6248], ["Ga", 0.1686, 0.8367, 0.6219], ["Ga", 0.9986, 0.0021, 0.6226], ["Ga", 0.1732, 0.3417, 0.6229], ["Ga", 0.3357, 0.6676, 0.6207], ["Ga", 0.3296, 0.1684, 0.6256], ["Ga", 0.5025, 0.5014, 0.6233], ["Ga", 0.6672, 0.8316, 0.6229], ["Ga", 0.5016, 0.9985, 0.623], ["Ga", 0.6671, 0.333, 0.6252], ["Ga", 0.8335, 0.6653, 0.6232], ["Ga", 0.833, 0.1662, 0.6207], ["N", 0.1668, 0.6679, 0.6085], ["N", 0.3361, 0.004, 0.6096], ["N", 0.1667, 0.1702, 0.6091], ["N", 0.3388, 0.503, 0.6075], ["N", 0.5019, 0.8344, 0.608], ["N", 0.5003, 0.3328, 0.6101], ["N", 0.6685, 0.6666, 0.6085], ["N", 0.8324, 0.9994, 0.6078], ["N", 0.6655, 0.168, 0.6086], ["N", 0.8352, 0.498, 0.6098], ["N", 0.0003, 0.8345, 0.6088], ["N", 0.0026, 0.3369, 0.6095], ["Ga", 0.166, 0.6664, 0.5651], ["Ga", 0.3342, 0.0013, 0.5658], ["Ga", 0.1671, 0.1673, 0.5657], ["Ga", 0.3344, 0.5001, 0.5647], ["Ga", 0.5007, 0.834, 0.565], ["Ga", 0.5, 0.3329, 0.5662], ["Ga", 0.6668, 0.6666, 0.5653], ["Ga", 0.8332, 0.9995, 0.5649], ["Ga", 0.6659, 0.1673, 0.5653], ["Ga", 0.8335, 0.4992, 0.566], ["Ga", 0.9996, 0.8334, 0.5654], ["Ga", 0.0009, 0.3345, 0.5656], ["N", 0.0, 0.5, 0.5508], ["N", 0.1667, 0.8333, 0.5508], ["N", 0.0, 0.0, 0.5508], ["N", 0.1667, 0.3333, 0.5508], ["N", 0.3333, 0.6667, 0.5508], ["N", 0.3333, 0.1667, 0.5508], ["N", 0.5, 0.5, 0.5508], ["N", 0.6667, 0.8333, 0.5508], ["N", 0.5, 0.0, 0.5508], ["N", 0.6667, 0.3333, 0.5508], ["N", 0.8333, 0.6667, 0.5508], ["N", 0.8333, 0.1667, 0.5508], ["Ga", 0.0, 0.5, 0.5074], ["Ga", 0.1667, 0.8333, 0.5074], ["Ga", 0.0, 0.0, 0.5074], ["Ga", 0.1667, 0.3333, 0.5074], ["Ga", 0.3333, 0.6667, 0.5074], ["Ga", 0.3333, 0.1667, 0.5074], ["Ga", 0.5, 0.5, 0.5074], ["Ga", 0.6667, 0.8333, 0.5074], ["Ga", 0.5, 0.0, 0.5074], ["Ga", 0.6667, 0.3333, 0.5074], ["Ga", 0.8333, 0.6667, 0.5074], ["Ga", 0.8333, 0.1667, 0.5074], ["N", 0.1667, 0.6667, 0.4932], ["N", 0.3333, 1.0, 0.4932], ["N", 0.1667, 0.1667, 0.4932], ["N", 0.3333, 0.5, 0.4932], ["N", 0.5, 0.8333, 0.4932], ["N", 0.5, 0.3333, 0.4932], ["N", 0.6667, 0.6667, 0.4932], ["N", 0.8333, 1.0, 0.4932], ["N", 0.6667, 0.1667, 0.4932], ["N", 0.8333, 0.5, 0.4932], ["N", 0.0, 0.8333, 0.4932], ["N", 1.0, 0.3333, 0.4932], ["Ga", 0.1667, 0.6667, 0.4498], ["Ga", 0.3333, 1.0, 0.4498], ["Ga", 0.1667, 0.1667, 0.4498], ["Ga", 0.3333, 0.5, 0.4498], ["Ga", 0.5, 0.8333, 0.4498], ["Ga", 0.5, 0.3333, 0.4498], ["Ga", 0.6667, 0.6667, 0.4498], ["Ga", 0.8333, 1.0, 0.4498], ["Ga", 0.6667, 0.1667, 0.4498], ["Ga", 0.8333, 0.5, 0.4498], ["Ga", 0.0, 0.8333, 0.4498], ["Ga", 1.0, 0.3333, 0.4498], ["N", 0.0, 0.5, 0.4356], ["N", 0.1667, 0.8333, 0.4356], ["N", 0.0, 0.0, 0.4356], ["N", 0.1667, 0.3333, 0.4356], ["N", 0.3333, 0.6667, 0.4356], ["N", 0.3333, 0.1667, 0.4356], ["N", 0.5, 0.5, 0.4356], ["N", 0.6667, 0.8333, 0.4356], ["N", 0.5, 0.0, 0.4356], ["N", 0.6667, 0.3333, 0.4356], ["N", 0.8333, 0.6667, 0.4356], ["N", 0.8333, 0.1667, 0.4356], ["Ga", 0.0, 0.5, 0.3921], ["Ga", 0.1667, 0.8333, 0.3921], ["Ga", 0.0, 0.0, 0.3921], ["Ga", 0.1667, 0.3333, 0.3921], ["Ga", 0.3333, 0.6667, 0.3921], ["Ga", 0.3333, 0.1667, 0.3921], ["Ga", 0.5, 0.5, 0.3921], ["Ga", 0.6667, 0.8333, 0.3921], ["Ga", 0.5, 0.0, 0.3921], ["Ga", 0.6667, 0.3333, 0.3921], ["Ga", 0.8333, 0.6667, 0.3921], ["Ga", 0.8333, 0.1667, 0.3921], ["N", 0.1667, 0.6667, 0.3779], ["N", 0.3333, 1.0, 0.3779], ["N", 0.1667, 0.1667, 0.3779], ["N", 0.3333, 0.5, 0.3779], ["N", 0.5, 0.8333, 0.3779], ["N", 0.5, 0.3333, 0.3779], ["N", 0.6667, 0.6667, 0.3779], ["N", 0.8333, 1.0, 0.3779], ["N", 0.6667, 0.1667, 0.3779], ["N", 0.8333, 0.5, 0.3779], ["N", 0.0, 0.8333, 0.3779], ["N", 1.0, 0.3333, 0.3779], ["H", 0.3333, 1.0, 0.3553], ["H", 0.1667, 0.1667, 0.3553], ["H", 0.3333, 0.5, 0.3553], ["H", 0.5, 0.8333, 0.3553], ["H", 0.6667, 0.6667, 0.3553], ["H", 0.6667, 0.1667, 0.3553], ["H", 0.8333, 0.5, 0.3553], ["H", 0.0, 0.8333, 0.3553], ["H", 1.0, 0.3333, 0.3553], ["Ga", 0.9933, 0.4915, 0.0006], ["Ga", 0.1673, 0.8344, 0.9986], ["Ga", 0.0008, 0.9974, 0.998], ["Ga", 0.1557, 0.3246, 0.9999], ["Ga", 0.329, 0.6625, 0.9999], ["Ga", 0.3411, 0.1701, 0.9995], ["Ga", 0.5038, 0.5015, 0.9982], ["Ga", 0.6605, 0.8294, 0.9999], ["Ga", 0.5, 0.0043, 0.9996], ["Ga", 0.6698, 0.3412, 0.9991], ["Ga", 0.8347, 0.671, 0.0016], ["Ga", 0.8302, 0.1587, 0.0004], ["N", 0.1626, 0.663, 0.0131], ["N", 0.3337, 0.9999, 0.0141], ["N", 0.1684, 0.1643, 0.013], ["N", 0.3306, 0.4948, 0.0123], ["N", 0.4951, 0.8334, 0.0136], ["N", 0.5032, 0.3375, 0.0142], ["N", 0.6636, 0.6666, 0.0146], ["N", 0.8318, 0.993, 0.0139], ["N", 0.6674, 0.1705, 0.013], ["N", 0.8338, 0.5027, 0.0146], ["N", 0.0033, 0.8353, 0.0143], ["N", 0.9939, 0.3269, 0.0153], ["Ga", 0.1659, 0.6666, 0.057], ["Ga", 0.3332, 0.9998, 0.0573], ["Ga", 0.1669, 0.1659, 0.0568], ["Ga", 0.3333, 0.4989, 0.0567], ["Ga", 0.4994, 0.8337, 0.0573], ["Ga", 0.5005, 0.3342, 0.0573], ["Ga", 0.6658, 0.6665, 0.0576], ["Ga", 0.8336, 0.9987, 0.0573], ["Ga", 0.6668, 0.1676, 0.0571], ["Ga", 0.8332, 0.5002, 0.0577], ["Ga", 0.001, 0.8343, 0.0574], ["Ga", 0.9993, 0.3326, 0.058], ["N", 0.0, 0.5, 0.0718], ["N", 0.1667, 0.8333, 0.0718], ["N", 0.0, 0.0, 0.0718], ["N", 0.1667, 0.3333, 0.0718], ["N", 0.3333, 0.6667, 0.0718], ["N", 0.3333, 0.1667, 0.0718], ["N", 0.5, 0.5, 0.0718], ["N", 0.6667, 0.8333, 0.0718], ["N", 0.5, 0.0, 0.0718], ["N", 0.6667, 0.3333, 0.0718], ["N", 0.8333, 0.6667, 0.0718], ["N", 0.8333, 0.1667, 0.0718], ["Ga", 0.0, 0.5, 0.1153], ["Ga", 0.1667, 0.8333, 0.1153], ["Ga", 0.0, 0.0, 0.1153], ["Ga", 0.1667, 0.3333, 0.1153], ["Ga", 0.3333, 0.6667, 0.1153], ["Ga", 0.3333, 0.1667, 0.1153], ["Ga", 0.5, 0.5, 0.1153], ["Ga", 0.6667, 0.8333, 0.1153], ["Ga", 0.5, 0.0, 0.1153], ["Ga", 0.6667, 0.3333, 0.1153], ["Ga", 0.8333, 0.6667, 0.1153], ["Ga", 0.8333, 0.1667, 0.1153], ["N", 0.1667, 0.6667, 0.1295], ["N", 0.3333, 1.0, 0.1295], ["N", 0.1667, 0.1667, 0.1295], ["N", 0.3333, 0.5, 0.1295], ["N", 0.5, 0.8333, 0.1295], ["N", 0.5, 0.3333, 0.1295], ["N", 0.6667, 0.6667, 0.1295], ["N", 0.8333, 1.0, 0.1295], ["N", 0.6667, 0.1667, 0.1295], ["N", 0.8333, 0.5, 0.1295], ["N", 0.0, 0.8333, 0.1295], ["N", 1.0, 0.3333, 0.1295], ["Ga", 0.1667, 0.6667, 0.1729], ["Ga", 0.3333, 1.0, 0.1729], ["Ga", 0.1667, 0.1667, 0.1729], ["Ga", 0.3333, 0.5, 0.1729], ["Ga", 0.5, 0.8333, 0.1729], ["Ga", 0.5, 0.3333, 0.1729], ["Ga", 0.6667, 0.6667, 0.1729], ["Ga", 0.8333, 1.0, 0.1729], ["Ga", 0.6667, 0.1667, 0.1729], ["Ga", 0.8333, 0.5, 0.1729], ["Ga", 0.0, 0.8333, 0.1729], ["Ga", 1.0, 0.3333, 0.1729], ["N", 0.0, 0.5, 0.1871], ["N", 0.1667, 0.8333, 0.1871], ["N", 0.0, 0.0, 0.1871], ["N", 0.1667, 0.3333, 0.1871], ["N", 0.3333, 0.6667, 0.1871], ["N", 0.3333, 0.1667, 0.1871], ["N", 0.5, 0.5, 0.1871], ["N", 0.6667, 0.8333, 0.1871], ["N", 0.5, 0.0, 0.1871], ["N", 0.6667, 0.3333, 0.1871], ["N", 0.8333, 0.6667, 0.1871], ["N", 0.8333, 0.1667, 0.1871], ["Ga", 0.0, 0.5, 0.2306], ["Ga", 0.1667, 0.8333, 0.2306], ["Ga", 0.0, 0.0, 0.2306], ["Ga", 0.1667, 0.3333, 0.2306], ["Ga", 0.3333, 0.6667, 0.2306], ["Ga", 0.3333, 0.1667, 0.2306], ["Ga", 0.5, 0.5, 0.2306], ["Ga", 0.6667, 0.8333, 0.2306], ["Ga", 0.5, 0.0, 0.2306], ["Ga", 0.6667, 0.3333, 0.2306], ["Ga", 0.8333, 0.6667, 0.2306], ["Ga", 0.8333, 0.1667, 0.2306], ["N", 0.1667, 0.6667, 0.2448], ["N", 0.3333, 1.0, 0.2448], ["N", 0.1667, 0.1667, 0.2448], ["N", 0.3333, 0.5, 0.2448], ["N", 0.5, 0.8333, 0.2448], ["N", 0.5, 0.3333, 0.2448], ["N", 0.6667, 0.6667, 0.2448], ["N", 0.8333, 1.0, 0.2448], ["N", 0.6667, 0.1667, 0.2448], ["N", 0.8333, 0.5, 0.2448], ["N", 0.0, 0.8333, 0.2448], ["N", 1.0, 0.3333, 0.2448], ["H", 0.3333, 1.0, 0.2674], ["H", 0.1667, 0.1667, 0.2674], ["H", 0.3333, 0.5, 0.2674], ["H", 0.5, 0.8333, 0.2674], ["H", 0.6667, 0.6667, 0.2674], ["H", 0.6667, 0.1667, 0.2674], ["H", 0.8333, 0.5, 0.2674], ["H", 0.0, 0.8333, 0.2674], ["H", 1.0, 0.3333, 0.2674], ["O", 0.9024, 0.5837, 0.9101], ["Zr", 0.6801, 0.9959, 0.6861], ["O", 0.0062, 0.9933, 0.9567], ["O", 0.0657, 0.0426, 0.8295], ["O", 0.2026, 0.372, 0.6634], ["O", 0.9007, 0.1262, 0.9024], ["O", 0.1225, 0.3128, 0.9593], ["Zr", 0.948, 0.7253, 0.8794], ["Er", 0.6472, 0.2491, 0.7547], ["O", 0.9347, 0.5367, 0.7983], ["Zr", 0.4658, 0.1111, 0.8171], ["Zr", 0.9568, 0.3548, 0.8079], ["Er", 0.3122, 0.9015, 0.8728], ["O", 0.243, 0.3651, 0.85], ["O", 0.5263, 0.7263, 0.7756], ["O", 0.5645, 0.3756, 0.9027], ["O", 0.2823, 0.9219, 0.8253], ["O", 0.0793, 0.7321, 0.7192], ["O", 0.5195, 0.3029, 0.7249], ["O", 0.5081, 0.5105, 0.6647], ["O", 0.601, 0.3102, 0.7996], ["Er", 0.1261, 0.1872, 0.6905], ["O", 0.403, 0.7156, 0.8472], ["Zr", 0.6862, 0.7463, 0.7484], ["O", 0.3509, 0.9749, 0.7273], ["O", 0.2616, 0.2518, 0.9101], ["O", 0.0411, 0.2334, 0.7934], ["Zr", 0.4741, 0.8415, 0.9361], ["Er", 0.9881, 0.8333, 0.6885], ["O", 0.6745, 0.9151, 0.7302], ["Er", 0.859, 0.3279, 0.6932], ["O", 0.7624, 0.7268, 0.9006], ["O", 0.8081, 0.4418, 0.7264], ["O", 0.8322, 0.1298, 0.9601], ["O", 0.6738, 0.3714, 0.9578], ["O", 0.3259, 0.6775, 0.7169], ["O", 0.9764, 0.4622, 0.9599], ["Er", 0.819, 0.9421, 0.932], ["Zr", 0.3884, 0.6146, 0.8074], ["Er", 0.4124, 0.3821, 0.7506], ["Er", 0.5891, 0.7295, 0.8698], ["O", 0.7532, 0.9368, 0.8484], ["O", 0.9966, 0.0031, 0.6634], ["O", 0.4139, 0.5383, 0.8927], ["O", 0.9533, 0.2043, 0.7132], ["O", 0.6147, 0.9035, 0.902], ["O", 0.1183, 0.4577, 0.9111], ["O", 0.0829, 0.8124, 0.7789], ["Zr", 0.3677, 0.5323, 0.6902], ["O", 0.5358, 0.5772, 0.7229], ["O", 0.1538, 0.5214, 0.8208], ["Er", 0.9148, 0.6274, 0.7526], ["O", 0.7144, 0.6013, 0.7737], ["O", 0.822, 0.7196, 0.722], ["O", 0.3146, 0.1644, 0.6665], ["Er", 0.1983, 0.036, 0.9325], ["O", 0.7254, 0.2177, 0.9092], ["Er", 0.6977, 0.5227, 0.8153], ["Zr", 0.204, 0.9784, 0.7521], ["O", 0.1112, 0.8887, 0.8945], ["O", 0.6635, 0.8387, 0.6635], ["O", 0.5141, 0.511, 0.9563], ["O", 0.326, 0.659, 0.6614], ["Zr", 0.2149, 0.2352, 0.8145], ["O", 0.3744, 0.2213, 0.8405], ["O", 0.3087, 0.7523, 0.905], ["Zr", 0.9462, 0.2889, 0.9326], ["O", 0.5584, 0.5928, 0.8319], ["O", 0.3768, 0.1731, 0.9594], ["O", 0.2959, 0.726, 0.7856], ["O", 0.3239, 0.656, 0.9578], ["O", 0.632, 0.828, 0.9588], ["Zr", 0.1425, 0.7156, 0.8113], ["O", 0.5081, 0.0435, 0.7791], ["O", 0.6674, 0.3313, 0.6672], ["O", 0.8221, 0.6817, 0.9616], ["Er", 0.4431, 0.8505, 0.7509], ["O", 0.8624, 0.7258, 0.8379], ["Zr", 0.1849, 0.6888, 0.6878], ["O", 0.1037, 0.6879, 0.8583], ["Er", 0.8932, 0.1145, 0.7552], ["O", 0.512, 0.0146, 0.9573], ["O", 0.832, 0.6573, 0.6638], ["Er", 0.2207, 0.5449, 0.8692], ["O", 0.6609, 0.146, 0.7139], ["Er", 0.673, 0.5114, 0.6945], ["Zr", 0.7386, 0.1041, 0.8733], ["O", 0.3358, 0.4248, 0.7912], ["O", 0.3879, 0.0654, 0.9053], ["Er", 0.1099, 0.6448, 0.9335], ["O", 0.8381, 0.9108, 0.7776], ["O", 0.8587, 0.2601, 0.8446], ["O", 0.0222, 0.514, 0.6678], ["O", 0.0914, 0.0161, 0.7242], ["Er", 0.3088, 0.4528, 0.9361], ["Zr", 0.7013, 0.5507, 0.9324], ["Zr", 0.5495, 0.2063, 0.929], ["O", 0.2719, 0.3649, 0.7186], ["Er", 0.4686, 0.1395, 0.6909], ["O", 0.1655, 0.8299, 0.6633], ["Zr", 0.3854, 0.3409, 0.8774], ["Zr", 0.878, 0.9066, 0.821], ["O", 0.8182, 0.1589, 0.6616], ["O", 0.5144, 0.996, 0.6647], ["O", 0.2877, 0.1569, 0.7774], ["O", 0.1753, 0.8386, 0.9576], ["O", 0.5467, 0.0649, 0.8528], ["O", 0.8305, 0.2522, 0.7731]]}, "definitions": "The barrier for holes is the channel's valence edge less the insulator's, and that for electrons is the insulator's conduction edge less the channel's. By our own rule, the glass's valence edge passes over one filled level for every 20 anions, which in oxides usually puts it 0.2 to 0.7 eV under the highest, and with nitrogen can put it further. Its conduction edge passes over up to as many empty levels that are spread over fewer than ten atoms.", "notes_on_the_results": {"caveats": ["Half or more of this design's stacks partly crystallised, so its mean barriers aren't those of a wholly amorphous insulator."]}, "run_times": ["r²SCAN and HSE06 on the channel's crystal in our DFT code (4 atoms): 11 s on 16 vCPUs (Intel Xeon).", "melt, quench and vibrations of the glass with PET-MAD, 6 runs (99 atoms): 2,040 to 2,109 s each on 4 vCPUs (AMD EPYC).", "r²SCAN relaxation of the glass in our DFT code, 6 runs (99 atoms): 225 to 814 s each on 16 vCPUs (AMD EPYC, Intel Xeon).", "levels of the glass in our DFT code, once with HSE06 and twice with dielectric-dependent PBE0, 6 runs (99 atoms): 215 to 430 s each on 16 vCPUs (AMD EPYC, Intel Xeon).", "melt and quench of the insulator on the channel with PET-MAD, 10 runs (276 atoms): 1,455 to 6,956 s each on 16 vCPUs (AMD EPYC).", "r²SCAN relaxation of the stack in our DFT code, 10 runs (366 atoms): 337 to 1,085 s each on 16 vCPUs (AMD EPYC, Intel Xeon)."]}